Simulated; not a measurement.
{"subject": "A step of wet etching: the Si–O bond of Si(OSiH₃)₂(OH)–OSiH₃, attacked in water by HF₂⁻, with 3 further water molecules", "context": "The cluster is a free molecule that stands for one site of SiO₂, with no lattice to hold it. The etchant is met in buffered and dilute HF. Clusters and etchants are crossed systematically, so this needn't be a workable etch, and one step's rate isn't a film's etch rate.", "cluster_smiles": "O[Si:1](O[SiH3])(O[SiH3])[O:2][SiH3]", "etchant_smiles": "[F-:3].F", "numbered_atoms": "1 is the centre, 2 leaves it, and 3 or an atom like it attacks. Protons on N, O, S and halogens are free to move, so the names are of the starting forms.", "total_charge": -1, "method": {"search": "A learned potential (OrbMol-v2), with a correction for the solvent that we fitted to DFT, searched at random for the complexes, intermediates and saddles, with protons passing directly or by way of the other molecules. It kept only paths on which the named etchant breaks the named bond, though a water may bind the centre too, and which leave the cluster's other bonds whole. So an attack by another of the molecules, on another bond or on a capping group may be faster. Most of that search ran on a quicker network that we taught to copy the potential, which then refined the lowest. All structures are closed shells, so no path by way of radicals, or of the solid's own electrons and holes, was searched.", "structures_and_vibrations": "B3LYP-D4 in PySCF, in a C-PCM continuum of water with SMD's radii (but at least 2 Å for metals), then converged the lowest candidates, followed each saddle downhill to both its ends by relaxations in short steps, and gave the vibrations, by differences of its forces. Its basis is def2-SVP on H to F, and def2-TZVP on heavier atoms without the main groups' f functions, with diffuse functions on N, chalcogens and halogens. Every structure, vibration and energy here is from DFT or beyond. ", "energies": "Final energies are single points by PySCF, in the def2-TZVPD basis with density fitting, in SMD's continuum of water at 25 °C, with SMD18's radii for Br and I and at least 2 Å for each metal. Elements past Kr have def2's scalar-relativistic core potentials, and there is no other relativity, no spin–orbit coupling and no counterpoise correction. The second continuum is C-PCM, with 1.2 times the van der Waals radii (1.32 Å for H, and at least 2.4 Å for metals) and no surface tensions. The values in a vacuum are on the same structures. There most ions with two or more negative charges don't bind their last electrons, which only the basis holds in. CCSD(T) is a composite estimate of its basis limit in a vacuum, with ωB97M-V's solvation energy added: Hartree–Fock in quadruple zeta, MP2's correlation extrapolated from triple and quadruple zeta (both by PySCF), and Psi4's DLPNO-CCSD(T) less its local MP2 in triple zeta, with its normal cut-offs, but for a tight one on pairs and looser ones on triples. The bases are jun-cc-pV(n+d)Z for H, B to F and Al to Cl, cc-pwCVnZ for the d block, and aug-cc-pwCVnZ less its highest diffuse shell for the heavier p block, with core potentials from Cu on. The d block's outer cores and the heavier p block's d shells are correlated, and other cores are frozen. On 14 small reactions of ours, the local approximation was 0.014 eV (0.6% of their mean size) from canonical CCSD(T) on average, and at most 0.04 eV (3%), and bound every complex a little too weakly.", "charges_and_bond_orders": "Charges, Wiberg's bond orders (both in intrinsic atomic orbitals) and frontier levels are ωB97M-V's in SMD. Atoms are numbered by their lines in that point's own structure, and angles are in degrees.", "free_energies": "A free energy adds to each method's energy the zero-point and thermal terms of a rigid rotor and harmonic oscillator, with Grimme's free-rotor entropy for soft modes, at 1 mol/L. Each state is the lowest arrangement that was found for it, with no symmetry number or entropy of conformers, so values are for one bond. Changes of conformer and of hydrogen bonds, the moves of protons away from an intermediate's centre or within the reactants' and products' complexes, and a metal's uptake of water are all taken to be fast.", "barriers_and_rates": "The barrier is the largest rise in free energy along the path, from the separate reactants, their complex, or any intermediate that is reached before that rise's top. B3LYP-D4, with estimated thermal terms, judges which minima off the path are so reached. But where such a minimum seemed deep enough to raise the barrier, and its way in lay within about 30 kJ/mol of that top, ωB97M-V at 25 °C settles it for all methods. Every method's barrier is along the path that is lowest by ωB97M-V, which needn't be its own lowest. Rates are Eyring's, with no tunnelling or recrossing. The continuum is that of pure water at 25 °C at every temperature, which is a rough stand-in for a hot or concentrated bath, and its own entropy is counted in the energy. Bringing molecules together costs a gas's entropy here, so a barrier from the separate reactants probably grows too fast with temperature, by roughly 15 kJ/mol in 100 K, and these rates give no reliable activation energy."}, "known_errors": "These calculations missed their check against measurements, in every method. On 31 measured rates of molecules in water, ωB97M-V's barriers are 13 kJ/mol (17%) off on average, which is over a hundredfold in rate. It orders 49 of 53 clearly different pairs of molecules' rates rightly, but its differences are about as far off as the measured ones are large. Against 19 etch rates of Si, Ge and their compounds, each taken as one site's barrier, it's 27 kJ/mol (30%) off, and orders only 16 of 21 clear pairs rightly, so it doesn't predict selectivities. Its 22 activation energies are 30 kJ/mol (51%) too low on average. No molecule tested an oxidation, fluoride's attack on Si, or any bond of Si or Ge but Si–O, and nothing tested HfO₂, ZrO₂, a low-k film or any III–V compound but AlN. For Si–O bonds, ωB97M-V's barriers are 13 kJ/mol (19%) too high on average for four methylsiloxanes with H₃O⁺ and OH⁻, but 30 (30%) too low against six etch rates of silica. In our own tests, three new searches in place of the one, with an earlier and less thorough way of following them up, moved 102 barriers by 4 kJ/mol (6%) on average, 13 of them by over 10, and by at most 26. Converging and vibrating the structures again in a triple-zeta basis on every atom moved 21 smaller cases' barriers by 1.2 kJ/mol (1.4%) on average, and by at most 4. The forces leave out the grid's response. Adding it, on a finer grid, moved 34 structures' free energies by 0.3 kJ/mol on average (0.4% of a typical barrier), and by at most 3.", "separate_reactants": {"about": "The zero of every level is the cluster alone at 1 mol/L, and the etchant together with its waters at 1 mol/L, each in the continuum. The etchant's waters are arranged as in a further search, for forms with fewer hydrogen bonds, whose softer vibrations lower the free energy. ", "cluster": {"centre": "Si2", "centre's_charge": 1.96, "centre's_neighbours": [{"atoms": "Si2–O7", "group": "O(Si), which leaves", "length_ang": 1.622, "bond_order": 0.72, "charge": -1.02, "hydrogen_bonds_accepted": 0}, {"atoms": "Si2–O1", "group": "OH", "length_ang": 1.63, "bond_order": 0.76, "charge": -0.91, "hydrogen_bonds_accepted": 0, "angle_from_the_leaving_atom": 111}, {"atoms": "Si2–O3", "group": "O(Si)", "length_ang": 1.622, "bond_order": 0.72, "charge": -1.02, "hydrogen_bonds_accepted": 0, "angle_from_the_leaving_atom": 109}, {"atoms": "Si2–O5", "group": "O(Si)", "length_ang": 1.616, "bond_order": 0.73, "charge": -1.02, "hydrogen_bonds_accepted": 0, "angle_from_the_leaving_atom": 110}], "highest_filled_eV": -11.045, "lowest_empty_eV": 0.694}, "etchant_with_its_waters": {"molecules": "HF₂⁻ + 3 H₂O", "highest_filled_eV": -11.33, "imaginary_modes_counted_as_real_per_cm": ["52i"]}}, "mechanism": "associative: the centre takes a new group, and the bond breaks afterwards", "lowest_path_found": [{"point": "the reactants' complex", "molecules": "Si₄H₁₀O₄ + HF₂⁻ + 3 H₂O", "free_energy_at_25_C_kJ_per_mol": {"ωB97M-V": 29.8, "PBE0-D3(BJ)": 26.4, "r²SCAN-D4": 21.3, "LC-ωPBE-D3(BJ)": 34.5, "CCSD(T)": 36.4, "ωB97M-V in C-PCM": 27.4}, "energy_without_thermal_terms_by_ωB97M-V_kJ_per_mol": -50.1, "centre": "Si2", "centre's_charge": 1.93, "centre's_neighbours": [{"atoms": "Si2–O7", "group": "O(Si), which leaves", "length_ang": 1.633, "bond_order": 0.71, "charge": -1.01, "hydrogen_bonds_accepted": 1}, {"atoms": "Si2–O1", "group": "OH", "length_ang": 1.611, "bond_order": 0.82, "charge": -0.93, "hydrogen_bonds_accepted": 0, "angle_from_the_leaving_atom": 111}, {"atoms": "Si2–O3", "group": "O(Si)", "length_ang": 1.618, "bond_order": 0.73, "charge": -1.01, "hydrogen_bonds_accepted": 0, "angle_from_the_leaving_atom": 111}, {"atoms": "Si2–O5", "group": "O(Si)", "length_ang": 1.639, "bond_order": 0.69, "charge": -1.01, "hydrogen_bonds_accepted": 1, "angle_from_the_leaving_atom": 107}]}, {"point": "saddle 1", "what": "Between the two ends of its descents, Si2–F9 forms, H24 moves from O13 to F10 and H30 moves from F9 to O13.", "unstable_mode_per_cm": "117i", "that_mode_mostly_changes": ["Si2–F9"], "free_energy_at_25_C_kJ_per_mol": {"ωB97M-V": 54.3, "PBE0-D3(BJ)": 59.5, "r²SCAN-D4": 43.9, "LC-ωPBE-D3(BJ)": 64.9, "CCSD(T)": 70.7, "ωB97M-V in C-PCM": 51.5}, "energy_without_thermal_terms_by_ωB97M-V_kJ_per_mol": -31.6, "centre": "Si2", "centre's_charge": 1.9, "centre's_neighbours": [{"atoms": "Si2–O7", "group": "O(Si), which leaves", "length_ang": 1.666, "bond_order": 0.65, "charge": -1.03, "hydrogen_bonds_accepted": 0}, {"atoms": "Si2–O1", "group": "OH", "length_ang": 1.648, "bond_order": 0.73, "charge": -0.88, "hydrogen_bonds_accepted": 1, "angle_from_the_leaving_atom": 98}, {"atoms": "Si2–O3", "group": "O(Si)", "length_ang": 1.635, "bond_order": 0.72, "charge": -1.01, "hydrogen_bonds_accepted": 0, "angle_from_the_leaving_atom": 101}, {"atoms": "Si2–O5", "group": "O(Si)", "length_ang": 1.64, "bond_order": 0.7, "charge": -1.01, "hydrogen_bonds_accepted": 0, "angle_from_the_leaving_atom": 99}, {"atoms": "Si2–F9", "group": "F", "length_ang": 2.271, "bond_order": 0.18, "charge": -0.66, "hydrogen_bonds_accepted": 1, "angle_from_the_leaving_atom": 178}], "other_changing_bonds": [{"atoms": "F10–H24", "length_ang": 1.081, "bond_order": 0.47}, {"atoms": "O13–H24", "length_ang": 1.284, "bond_order": 0.36}], "other_imaginary_modes_counted_as_real_per_cm": ["4i"]}, {"point": "intermediate 1", "what": "an adduct", "molecules": "Si₄H₁₀O₄F⁻ + HF + 3 H₂O", "free_energy_at_25_C_kJ_per_mol": {"ωB97M-V": 41.1, "PBE0-D3(BJ)": 46.0, "r²SCAN-D4": 32.0, "LC-ωPBE-D3(BJ)": 50.1, "CCSD(T)": 50.8, "ωB97M-V in C-PCM": 39.1}, "energy_without_thermal_terms_by_ωB97M-V_kJ_per_mol": -50.6, "centre": "Si2", "centre's_charge": 1.89, "centre's_neighbours": [{"atoms": "Si2–O7", "group": "O(Si), which leaves", "length_ang": 1.747, "bond_order": 0.54, "charge": -1.0, "hydrogen_bonds_accepted": 1}, {"atoms": "Si2–O1", "group": "OH", "length_ang": 1.694, "bond_order": 0.66, "charge": -0.85, "hydrogen_bonds_accepted": 2, "angle_from_the_leaving_atom": 90}, {"atoms": "Si2–O3", "group": "O(Si)", "length_ang": 1.67, "bond_order": 0.67, "charge": -1.0, "hydrogen_bonds_accepted": 0, "angle_from_the_leaving_atom": 91}, {"atoms": "Si2–O5", "group": "O(Si)", "length_ang": 1.666, "bond_order": 0.68, "charge": -1.02, "hydrogen_bonds_accepted": 0, "angle_from_the_leaving_atom": 92}, {"atoms": "Si2–F9", "group": "F", "length_ang": 1.766, "bond_order": 0.45, "charge": -0.64, "hydrogen_bonds_accepted": 0, "angle_from_the_leaving_atom": 178}]}, {"point": "saddle 2", "what": "Between the two ends of its descents, H24 moves from F10 to O7.", "unstable_mode_per_cm": "121i", "that_mode_mostly_changes": ["F10–H24", "O7–H24"], "free_energy_at_25_C_kJ_per_mol": {"ωB97M-V": 48.9, "PBE0-D3(BJ)": 54.7, "r²SCAN-D4": 39.9, "LC-ωPBE-D3(BJ)": 58.3, "CCSD(T)": 59.6, "ωB97M-V in C-PCM": 48.3}, "energy_without_thermal_terms_by_ωB97M-V_kJ_per_mol": -42.1, "centre": "Si2", "centre's_charge": 1.9, "centre's_neighbours": [{"atoms": "Si2–O7", "group": "OH(Si), which leaves", "length_ang": 1.853, "bond_order": 0.44, "charge": -0.91, "hydrogen_bonds_accepted": 0}, {"atoms": "Si2–O1", "group": "OH", "length_ang": 1.654, "bond_order": 0.74, "charge": -0.9, "hydrogen_bonds_accepted": 1, "angle_from_the_leaving_atom": 92}, {"atoms": "Si2–O3", "group": "O(Si)", "length_ang": 1.663, "bond_order": 0.66, "charge": -1.0, "hydrogen_bonds_accepted": 0, "angle_from_the_leaving_atom": 86}, {"atoms": "Si2–O5", "group": "O(Si)", "length_ang": 1.673, "bond_order": 0.66, "charge": -1.01, "hydrogen_bonds_accepted": 1, "angle_from_the_leaving_atom": 90}, {"atoms": "Si2–F9", "group": "F", "length_ang": 1.72, "bond_order": 0.48, "charge": -0.63, "hydrogen_bonds_accepted": 0, "angle_from_the_leaving_atom": 177}], "other_changing_bonds": [{"atoms": "O7–H24", "length_ang": 1.193, "bond_order": 0.43}, {"atoms": "F10–H24", "length_ang": 1.157, "bond_order": 0.39}]}, {"point": "intermediate 2", "what": "an adduct", "molecules": "Si₄H₁₁O₄F + F⁻ + 3 H₂O", "free_energy_at_25_C_kJ_per_mol": {"ωB97M-V": 45.3, "PBE0-D3(BJ)": 51.4, "r²SCAN-D4": 36.9, "LC-ωPBE-D3(BJ)": 53.9, "CCSD(T)": 56.1, "ωB97M-V in C-PCM": 44.6}, "energy_without_thermal_terms_by_ωB97M-V_kJ_per_mol": -43.8, "centre": "Si2", "centre's_charge": 1.9, "centre's_neighbours": [{"atoms": "Si2–O7", "group": "OH(Si), which leaves", "length_ang": 1.898, "bond_order": 0.39, "charge": -0.87, "hydrogen_bonds_accepted": 0}, {"atoms": "Si2–O1", "group": "OH", "length_ang": 1.653, "bond_order": 0.74, "charge": -0.9, "hydrogen_bonds_accepted": 1, "angle_from_the_leaving_atom": 91}, {"atoms": "Si2–O3", "group": "O(Si)", "length_ang": 1.659, "bond_order": 0.67, "charge": -1.01, "hydrogen_bonds_accepted": 0, "angle_from_the_leaving_atom": 85}, {"atoms": "Si2–O5", "group": "O(Si)", "length_ang": 1.654, "bond_order": 0.69, "charge": -1.02, "hydrogen_bonds_accepted": 0, "angle_from_the_leaving_atom": 88}, {"atoms": "Si2–F9", "group": "F", "length_ang": 1.706, "bond_order": 0.5, "charge": -0.62, "hydrogen_bonds_accepted": 0, "angle_from_the_leaving_atom": 177}]}, {"point": "saddle 3", "what": "Between the two ends of its descents, Si2–O7 breaks.", "unstable_mode_per_cm": "103i", "that_mode_mostly_changes": ["Si2–O7"], "free_energy_at_25_C_kJ_per_mol": {"ωB97M-V": 53.5, "PBE0-D3(BJ)": 59.4, "r²SCAN-D4": 46.8, "LC-ωPBE-D3(BJ)": 62.5, "CCSD(T)": 65.1, "ωB97M-V in C-PCM": 52.4}, "energy_without_thermal_terms_by_ωB97M-V_kJ_per_mol": -37.4, "centre": "Si2", "centre's_charge": 1.94, "centre's_neighbours": [{"atoms": "Si2–O7", "group": "OH(Si), which leaves", "length_ang": 2.206, "bond_order": 0.23, "charge": -0.88, "hydrogen_bonds_accepted": 0}, {"atoms": "Si2–O1", "group": "OH", "length_ang": 1.632, "bond_order": 0.77, "charge": -0.89, "hydrogen_bonds_accepted": 1, "angle_from_the_leaving_atom": 86}, {"atoms": "Si2–O3", "group": "O(Si)", "length_ang": 1.637, "bond_order": 0.69, "charge": -1.01, "hydrogen_bonds_accepted": 0, "angle_from_the_leaving_atom": 80}, {"atoms": "Si2–O5", "group": "O(Si)", "length_ang": 1.632, "bond_order": 0.72, "charge": -1.01, "hydrogen_bonds_accepted": 0, "angle_from_the_leaving_atom": 84}, {"atoms": "Si2–F9", "group": "F", "length_ang": 1.658, "bond_order": 0.55, "charge": -0.62, "hydrogen_bonds_accepted": 0, "angle_from_the_leaving_atom": 178}]}, {"point": "the products' complex", "molecules": "Si₃H₇O₃F + SiH₄O + F⁻ + 3 H₂O", "free_energy_at_25_C_kJ_per_mol": {"ωB97M-V": 32.4, "PBE0-D3(BJ)": 32.3, "r²SCAN-D4": 22.5, "LC-ωPBE-D3(BJ)": 39.9, "CCSD(T)": 39.2, "ωB97M-V in C-PCM": 30.6}, "energy_without_thermal_terms_by_ωB97M-V_kJ_per_mol": -52.2, "centre": "Si2", "centre's_charge": 2.0, "centre's_neighbours": [{"atoms": "Si2–O7", "group": "OH(Si), which leaves", "length_ang": 3.699, "bond_order": 0, "charge": -0.92, "hydrogen_bonds_accepted": 1}, {"atoms": "Si2–O1", "group": "OH", "length_ang": 1.611, "bond_order": 0.8, "charge": -0.93, "hydrogen_bonds_accepted": 1}, {"atoms": "Si2–O3", "group": "O(Si)", "length_ang": 1.611, "bond_order": 0.74, "charge": -1.02, "hydrogen_bonds_accepted": 0}, {"atoms": "Si2–O5", "group": "O(Si)", "length_ang": 1.605, "bond_order": 0.74, "charge": -1.02, "hydrogen_bonds_accepted": 0}, {"atoms": "Si2–F9", "group": "F", "length_ang": 1.611, "bond_order": 0.62, "charge": -0.58, "hydrogen_bonds_accepted": 0}]}], "barrier": {"at_25_C_kJ_per_mol": {"ωB97M-V": 54.3, "PBE0-D3(BJ)": 59.5, "r²SCAN-D4": 46.8, "LC-ωPBE-D3(BJ)": 64.9, "CCSD(T)": 70.7, "ωB97M-V in C-PCM": 52.4}, "range_over_the_methods_kJ_per_mol": 23.9, "that_range_as_percent_of_ωB97M-V's_barrier": 44, "by_ωB97M-V_it_runs": "from the separate reactants to saddle 1", "its_parts_by_ωB97M-V_kJ_per_mol": {"energy_in_a_vacuum": -96.9, "the_continuum": 65.3, "zero_point_energy": 15.2, "thermal_enthalpy": -10.1, "minus_T_times_entropy": 80.8}, "the_same_rise_by_the_structures'_B3LYP-D4_kJ_per_mol": 68.3}, "rates": [{"celsius": 25, "barrier_by_ωB97M-V_kJ_per_mol": 54.3, "log10_of_the_rate_per_second_with_1_mol_per_L_of_etchant": {"ωB97M-V": 3.3, "PBE0-D3(BJ)": 2.4, "r²SCAN-D4": 4.6, "LC-ωPBE-D3(BJ)": 1.4, "CCSD(T)": 0.4, "ωB97M-V in C-PCM": 3.6}, "log10_of_the_dilute_rate_constant_from_the_separate_reactants_by_ωB97M-V_L_per_mol_s": 3.3}, {"celsius": 80, "barrier_by_ωB97M-V_kJ_per_mol": 68.0, "log10_of_the_rate_per_second_with_1_mol_per_L_of_etchant": {"ωB97M-V": 2.8, "PBE0-D3(BJ)": 2.0, "r²SCAN-D4": 3.9, "LC-ωPBE-D3(BJ)": 1.2, "CCSD(T)": 0.4, "ωB97M-V in C-PCM": 3.1}}], "net_reaction": {"about": "That bond's reaction with the neutral reagent, between separate molecules in the continuum with no explicit water, each at 1 mol/L but for water, which is pure. Against eight measured equilibria, ωB97M-V's net reactions are 28 kJ/mol (109%) too favourable for the four in which HF replaces a borate's OH, and 6 (47%) off on average for the rest. Against the NBS tables (Wagman et al., J. Phys. Chem. Ref. Data 11, Suppl. 2, 1982), ωB97M-V in SMD hydrates a lone HF 14 kJ/mol (43%) too weakly, and a water 4 kJ/mol (16%) too strongly, which by itself makes the side with HF too high.", "smiles": "F + O[Si](O[SiH3])(O[SiH3])O[SiH3] >> O[SiH3] + O[Si](F)(O[SiH3])O[SiH3]", "free_energy_at_25_C_kJ_per_mol": {"ωB97M-V": -27.0, "PBE0-D3(BJ)": -24.5, "r²SCAN-D4": -29.9, "LC-ωPBE-D3(BJ)": -22.6, "CCSD(T)": -26.2, "ωB97M-V in C-PCM": -24.2}, "energy_without_thermal_terms_by_ωB97M-V_kJ_per_mol": -20.9}, "other_saddles_or_held_points": {"about": "These are the structures' own B3LYP-D4 energies, with no thermal terms, above the reactants' complex. None is on the paths above.", "list": [{"between": ["intermediate 1", "an adduct"], "is_a_saddle": true, "energy_kJ_per_mol": 46.8, "changing_bonds_ang": ["O–H 1.16", "F–H 1.37", "O–H 1.26", "O–H 1.06"]}, {"between": ["an adduct", "a side reaction's product"], "is_a_saddle": true, "energy_kJ_per_mol": 61.3, "changing_bonds_ang": ["O–H 1.40", "Si–F 2.41", "Si–F 2.51", "F–H 1.02"]}]}, "starts_in_the_search": 9082, "series": ["Si–OSiH₃, with OH or OSiH₃ on the centre, in which what changes is the number of OSiH₃ groups on the centre", "Si(OSiH₃)₂R–OSiH₃, in which what changes is the group R on the centre", "Si(OH)–OSiH₃, with OSiH₃ or NHSiH₃ on the centre, in which what changes is the number of NHSiH₃ groups on the centre", "M(OSiH₃)₂(OH)–OSiH₃, in which what changes is the element M", "Si(OSiH₃)₂(OH)–OSiH₃ with each etchant"], "structures_ang": {"the separate cluster": ["O -2.136 1.673 -0.412", "Si -0.853 0.694 -0.181", "O -0.679 -0.334 -1.424", "Si -0.400 -1.881 -1.924", "O -1.164 -0.119 1.180", "Si -0.639 -0.753 2.608", "O 0.509 1.562 -0.025", "Si 2.131 1.660 -0.311", "H -2.162 2.243 -1.194", "H -0.120 -2.741 -0.749", "H 0.766 -1.879 -2.837", "H -1.598 -2.378 -2.639", "H -0.802 -2.225 2.562", "H 0.788 -0.408 2.813", "H -1.459 -0.191 3.706", "H 2.403 2.894 -1.083", "H 2.575 0.473 -1.080", "H 2.839 1.712 0.989"], "the reactants' complex": ["O -0.390 -1.472 1.400", "Si -0.276 0.095 1.046", "O -0.375 0.945 2.419", "Si 0.316 1.520 3.800", "O -1.493 0.606 0.075", "Si -2.860 1.543 0.209", "O 1.127 0.413 0.273", "Si 1.890 1.708 -0.438", "F -0.037 -3.334 -0.346", "F -1.489 -3.076 -2.126", "O 2.322 -2.087 -0.778", "O -1.101 -0.403 -2.628", "O 1.634 -0.725 -3.177", "H -0.273 -2.188 0.713", "H 0.144 0.527 4.886", "H -0.364 2.784 4.159", "H 1.760 1.766 3.570", "H -3.543 1.491 -1.101", "H -2.477 2.936 0.536", "H -3.736 1.000 1.273", "H 1.082 2.207 -1.573", "H 2.049 2.784 0.569", "H 3.212 1.239 -0.899", "H -0.830 -3.209 -1.318", "H 1.517 -2.641 -0.663", "H 2.118 -1.290 -0.257", "H -1.317 -1.349 -2.490", "H -1.231 0.002 -1.751", "H 1.939 -1.233 -2.394", "H 0.683 -0.558 -2.991"], "saddle 1": ["O -1.271 -0.913 0.286", "Si -0.610 0.401 1.029", "O -0.130 0.211 2.580", "Si 1.103 -0.574 3.352", "O 0.230 1.466 0.106", "Si 1.782 1.642 -0.427", "O -2.013 1.276 1.236", "Si -2.535 2.765 0.798", "F 1.331 -0.740 0.730", "F -0.350 -3.483 -0.341", "O -1.822 -0.339 -2.366", "O 0.622 -1.088 -3.353", "O 1.561 -2.368 -1.163", "H -0.771 -1.747 0.198", "H 2.430 0.024 3.093", "H 0.809 -0.375 4.798", "H 1.106 -2.034 3.107", "H 2.771 1.629 0.675", "H 2.150 0.676 -1.484", "H 1.813 2.998 -1.039", "H -3.906 2.938 1.337", "H -1.664 3.832 1.355", "H -2.580 2.912 -0.679", "H 0.539 -3.036 -0.764", "H -2.559 -0.875 -2.695", "H -1.731 -0.580 -1.415", "H 1.123 -0.269 -3.484", "H -0.273 -0.793 -3.044", "H 1.272 -1.892 -1.990", "H 1.572 -1.662 -0.435"], "intermediate 1": ["O 1.093 -0.220 -0.942", "Si 0.442 -0.585 0.579", "O 1.157 -0.067 1.996", "Si 2.299 -0.674 3.010", "O -0.907 -1.560 0.626", "Si -1.130 -3.189 0.596", "O -0.534 0.862 0.507", "Si -0.416 2.228 1.408", "F 1.478 -2.016 0.614", "F -1.600 3.014 -2.526", "O 1.135 2.344 -2.081", "O -0.802 -0.875 -2.924", "O -2.262 0.948 -1.525", "H 1.816 -0.812 -1.198", "H 2.444 0.301 4.119", "H 1.889 -1.981 3.579", "H 3.613 -0.822 2.336", "H -2.597 -3.419 0.590", "H -0.557 -3.848 1.794", "H -0.553 -3.803 -0.625", "H 0.941 2.827 1.374", "H -1.367 3.206 0.820", "H -0.807 2.010 2.825", "H -1.674 0.893 -0.718", "H 0.209 2.608 -2.238", "H 1.079 1.459 -1.660", "H -0.529 -0.544 -3.793", "H -0.056 -0.656 -2.322", "H -1.922 2.116 -2.094", "H -1.885 0.254 -2.126"], "saddle 2": ["O 1.670 0.116 -0.510", "Si 0.410 -0.536 0.341", "O 0.364 -0.572 2.003", "Si 0.789 -1.629 3.192", "O -0.912 -1.128 -0.496", "Si -1.414 -2.690 -0.729", "O -0.425 1.111 0.490", "Si -0.928 1.751 1.954", "F 1.175 -2.076 0.295", "F -0.791 2.507 -1.365", "O 1.889 2.785 -1.149", "O 1.354 -0.452 -3.293", "O -1.355 0.354 -2.924", "H 1.717 1.093 -0.638", "H 0.413 -0.994 4.478", "H 0.061 -2.913 3.052", "H 2.249 -1.885 3.184", "H -2.775 -2.600 -1.312", "H -1.480 -3.424 0.556", "H -0.537 -3.413 -1.679", "H -1.592 3.025 1.581", "H -1.920 0.887 2.629", "H 0.204 2.065 2.852", "H -0.629 1.800 -0.463", "H 0.926 2.893 -1.314", "H 2.080 3.372 -0.402", "H 0.415 -0.169 -3.309", "H 1.599 -0.330 -2.353", "H -1.207 1.250 -2.555", "H -1.352 -0.197 -2.117"], "intermediate 2": ["O 1.638 0.087 -0.315", "Si 0.412 -0.580 0.571", "O 0.436 -0.555 2.229", "Si 0.897 -1.575 3.438", "O -0.947 -1.099 -0.217", "Si -1.452 -2.527 -0.859", "O -0.426 1.115 0.739", "Si -0.682 1.911 2.195", "F 1.154 -2.114 0.508", "F -1.101 2.189 -1.271", "O 1.522 2.689 -1.209", "O 1.403 -0.640 -3.065", "O -1.097 0.586 -3.378", "H 1.604 1.049 -0.534", "H 0.585 -0.891 4.714", "H 0.147 -2.852 3.369", "H 2.352 -1.854 3.376", "H -2.763 -2.271 -1.502", "H -1.625 -3.551 0.201", "H -0.507 -3.037 -1.880", "H -1.298 3.201 1.800", "H -1.626 1.174 3.061", "H 0.591 2.178 2.894", "H -0.773 1.594 -0.179", "H 0.552 2.642 -1.377", "H 1.933 2.682 -2.087", "H 0.512 -0.248 -3.208", "H 1.578 -0.468 -2.118", "H -1.861 -0.006 -3.316", "H -1.155 1.169 -2.580"], "saddle 3": ["O 1.508 0.814 -0.300", "Si 0.939 -0.369 0.668", "O 0.386 0.002 2.164", "Si 0.825 -0.170 3.744", "O 0.397 -1.756 0.001", "Si -1.015 -2.589 -0.181", "O -1.073 0.381 0.159", "Si -2.050 1.116 1.288", "F 2.433 -0.935 1.111", "F -1.541 0.830 -2.200", "O 2.672 -0.129 -2.645", "O 0.177 2.697 -1.660", "O 0.074 -0.743 -3.637", "H 0.932 1.514 -0.712", "H -0.270 0.398 4.562", "H 1.004 -1.605 4.073", "H 2.085 0.561 4.015", "H -1.780 -2.117 -1.355", "H -1.849 -2.478 1.039", "H -0.643 -4.009 -0.389", "H -1.378 2.275 1.920", "H -3.249 1.602 0.560", "H -2.476 0.149 2.323", "H -1.296 0.534 -0.845", "H 3.177 -0.929 -2.434", "H 2.365 0.211 -1.775", "H -0.263 3.371 -1.120", "H -0.551 2.090 -1.964", "H -0.519 -0.165 -3.099", "H 0.979 -0.550 -3.312"], "the products' complex": ["O 0.028 -1.673 1.173", "Si -1.452 -1.053 1.038", "O -1.569 0.369 1.788", "Si -2.389 1.524 2.632", "O -1.966 -0.949 -0.479", "Si -1.975 -0.829 -2.118", "O 0.994 1.257 -0.500", "Si -0.087 2.498 -0.485", "F -2.458 -2.081 1.765", "F 1.873 -0.048 1.488", "O 3.954 -0.972 0.174", "O 2.356 -0.595 -2.089", "O 0.905 -2.863 -1.286", "H 0.813 -1.034 1.340", "H -1.413 2.271 3.455", "H -3.060 2.440 1.683", "H -3.397 0.873 3.501", "H -0.705 -0.253 -2.607", "H -2.178 -2.177 -2.697", "H -3.103 0.049 -2.505", "H -0.159 3.121 0.861", "H -1.442 2.034 -0.870", "H 0.356 3.509 -1.477", "H 1.329 0.810 0.338", "H 4.689 -0.352 0.295", "H 3.215 -0.613 0.734", "H 3.046 -0.730 -1.399", "H 1.797 0.111 -1.697", "H 0.602 -2.552 -0.411", "H 1.397 -2.090 -1.645"]}, "run_times": ["search by a learned potential (OrbMol-v2) plus a model of solvation (30 atoms): 834 s on 32 vCPUs (AMD EPYC).", "convergence of saddles, with the descents to their ends, by B3LYP-D4 in C-PCM water, in PySCF, 5 runs (30 atoms): 539 to 2,469 s each on 16 vCPUs (AMD EPYC, Intel Xeon).", "relaxation of the lowest candidates by B3LYP-D4 in C-PCM water, in PySCF, 4 runs (30 atoms): 509 to 687 s each on 16 vCPUs (AMD EPYC, Intel Xeon).", "vibrations by B3LYP-D4 in C-PCM water, in PySCF, 7 runs (30 atoms): 689 to 908 s each on 32 vCPUs (AMD EPYC, Intel Xeon).", "search by a learned potential (OrbMol-v2) plus a model of solvation, 3 runs (12 to 18 atoms): 109 to 333 s each on 16 vCPUs (AMD EPYC).", "relaxation of the lowest candidates by B3LYP-D4 in C-PCM water, in PySCF (18 atoms): 395 s on 8 vCPUs (AMD EPYC).", "vibrations by B3LYP-D4 in C-PCM water, in PySCF, 2 runs (14 to 18 atoms): 130 to 315 s each on 16 vCPUs (AMD EPYC).", "relaxation of the lowest candidates by B3LYP-D4 in C-PCM water, in PySCF, 4 runs (2 to 14 atoms): 12 to 327 s each on 4 vCPUs (AMD EPYC).", "vibrations by B3LYP-D4 in C-PCM water, in PySCF, 3 runs (2 to 12 atoms): 7 to 189 s each on 4 vCPUs (AMD EPYC).", "search by a learned potential (OrbMol-v2) plus a model of solvation, 2 runs (2 to 6 atoms): 11 to 18 s each on 4 vCPUs (AMD EPYC).", "def2-TZVPD single points in PySCF, in four functionals in SMD water, and in ωB97M-V also in C-PCM and a vacuum, 7 runs (30 atoms): 603 to 725 s each on 8 vCPUs (AMD EPYC, Intel Xeon).", "def2-TZVPD single points in PySCF, in four functionals in SMD water, and in ωB97M-V also in C-PCM and a vacuum, 5 runs (2 to 18 atoms): 11 to 286 s each on 4 vCPUs (AMD EPYC, Intel Xeon)."]}